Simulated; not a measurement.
{"formula": "ScPd6Ga2", "space_group": "C2/m", "property": "orbital make-up of the electronic states", "method": {"name": "r²SCAN, with Löwdin's projections of the states", "program": "our DFT code", "known_error": "In our tests on 61 crystals, our DFT code and VASP agreed within 0.05 eV on a centre and 1 point on a share nine times in ten, but another choice of orbitals often changes a share by 10 to 60% of itself, and typically moves a centre by 0.1 eV, or by 0.3 for an early metal's d and 0.7 for a metal's p."}, "notes": ["Our DFT code projects the states on free atoms' orbitals, made orthogonal by Löwdin's method, and our own script averages over energy, so counts and shares are approximate.", "A shell's centre is the mean energy of the middle 80% of its filled states, over all its element's atoms, and its marks are the means around their 10% and 90% points. Its count includes its share of the bonds, so a formally empty shell has one too.", "Energies are from the Fermi level, and states are counted down to −12 eV, or −17 for Sc 3d, Ga 4s and Ga 4p. A shell may have gaps between its marks, so its centre is a mean and needn't be a level. Weight in a distant band can pull a mark far out, and the centre too.", "Densities of states are of both spins, and are converged to about 5%, except beside narrow peaks and in dips. Those at the Fermi level are averaged over about 0.1 eV, so beside a steep edge they take in its tail.", "The rest of the states lies in shells that aren't named, such as most elements' outer s, or in no orbital, as between the atoms. Most metals' empty p shells aren't projected on, so their neighbours' counts and shares take in part of that weight.", "The d shell of Sc is wide enough to take in part of the neighbours' states, so its weight in the filled states and at the Fermi level can be too high."], "values": {"filled_shells": {"Sc 3d": {"electrons_per_atom": 1.7, "centre_eV": -2.89, "lower_mark_eV": -5.5, "upper_mark_eV": -0.5}, "Pd 4d": {"electrons_per_atom": 9.3, "centre_eV": -3.04, "lower_mark_eV": -4.8, "upper_mark_eV": -1.4}, "Ga 4s": {"electrons_per_atom": 1.2, "centre_eV": -7.19, "lower_mark_eV": -8.6, "upper_mark_eV": -2.0}, "Ga 4p": {"electrons_per_atom": 2.2, "centre_eV": -3.58, "lower_mark_eV": -5.6, "upper_mark_eV": -0.6}}, "states_at_the_fermi_level_per_eV_per_atom": 0.39, "mean_states_per_eV_per_atom_in_ranges_from_the_fermi_level": {"−1.5 to 0 eV": 0.69, "−0.3 to 0 eV": 0.41, "0 to 0.3 eV": 0.35, "0 to 1.5 eV": 0.38}, "shares_at_the_fermi_level_percent": {"Pd 4d": 41, "Ga 4p": 24, "Sc 3d": 13, "Ga 4s": 5, "the rest": 17}, "states_at_the_fermi_level_per_eV_per_atom_of_its_element": {"Sc 3d": 0.46, "Pd 4d": 0.24, "Ga 4s": 0.085, "Ga 4p": 0.42}}, "structure": {"cell": {"a": 9.144, "b": 4.546, "c": 7.92, "beta": 123.12}, "sites": [["Sc", "2a", 0, 0, 0], ["Pd", "4i", 0.0098, 0, 0.6789], ["Pd", "4i", 0.3257, 0, 0.3996], ["Pd", "4i", 0.3566, 0, 0.0618], ["Ga", "4i", 0.3129, 0, 0.7092]], "relaxed_in": "r²SCAN", "starting_structure": "a calculated one from the Alexandria database"}, "ground_state": {"method": "r²SCAN", "program": "our DFT code", "energy_above_hull_meV_per_atom": 83, "magnetic_order": "none"}, "notes_on_the_results": {"notes": ["Within 1.5 eV of the Fermi level the density of states, per eV and atom and averaged over about 0.1 eV, is highest (1.80) at −1.40 eV. Within 1.5 eV of the Fermi level it is lowest (0.33) at +0.30 eV."]}, "run_times": {"this_property": ["Our DFT code, r²SCAN single point with density of states (9 atoms, 9×9×9 k-mesh, 17×17×17 k-mesh for the density of states): 97 s on 16 vCPUs (Intel Xeon)."]}}